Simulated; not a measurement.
{"formula": "Sr2BN2F", "space_group": "Pnma", "property": "point defect", "of": {"defect": "N vacancy", "site": ["N", "4c", 0.3173, 0.25, 0.7293]}, "method": {"name": "DD-RSH-CAM supercell at one k-point, with the atoms held where r²SCAN left them after a search in PBEsol, and corrected for its size", "program": "VASP 6.6.1, with our DFT code for the band gap and the permittivities, and pydefect 0.10.1 for the correction", "known_error": "Seven anion vacancies' levels were 0.2 eV from measured ones on average."}, "notes": ["Each charge's spin was chosen at a k-point that splits degenerate levels, and in PBEsol unless another came close there, so a higher one may be the true one.", "In our tests on seven alkali halides, DD-RSH-CAM's gap was within 0.45 eV of the measured one in five, and 0.8 and 1.3 eV too wide in the two fluorides. So this gap may be too wide, and levels may lie nearer one edge or both than is given.", "The remaining notes are on the crystal's structure and ground state.", "The gap in r²SCAN is typically 20 to 30% too narrow, by our tests."], "caution": "Some of these results are doubtful; see the notes after them.", "structure": {"cell": {"a": 9.865, "b": 3.908, "c": 10.197}, "sites": [["Sr", "4c", 0.0262, 0.25, 0.1616], ["Sr", "4c", 0.1767, 0.25, 0.5201], ["B", "4c", 0.2289, 0.25, 0.8276], ["N", "4c", 0.1472, 0.25, 0.9337], ["N", "4c", 0.3173, 0.25, 0.7293], ["F", "4c", 0.4538, 0.25, 0.1005]], "relaxed_in": "r²SCAN", "starting_structure": "a measured one from the Crystallography Open Database"}, "values": {"host_band_gap_eV": 5.01, "stable_charges": [1, 0, -1], "further_charges_may_be_stable": true, "transition_levels": [{"charges": "+1/0", "above_valence_band_eV": 4.07, "below_conduction_band_eV": 0.94}, {"charges": "0/-1", "above_valence_band_eV": 4.43, "below_conduction_band_eV": 0.57}]}, "ground_state": {"method": "r²SCAN", "program": "our DFT code", "energy_above_hull_meV_per_atom": 0, "magnetic_order": "none"}, "notes_on_the_results": {"notes": ["Charges from +3 to −3 were calculated, in a supercell of 72 atoms whose images lie 9.9 Å apart. There, at one mean-value k-point, away from Γ, VASP relaxed 13 defect structures with PBEsol, and then, with r²SCAN, the best at each charge that the defect held. A relaxation stops, often at its first step in the second functional, once it is predicted to gain under 4 meV more in the first or 8 meV in the second, and that gain is counted. One that runs out of steps may have up to 50 meV left. The size correction (after Kumagai and Oba) uses a static permittivity of 9.4 to 10.4 by axis. Of two sites it is on the one that is lowest at a charge of +3, by 0.28 eV in PBEsol. Its other charges were started only there, and on another site its levels may differ.", "VASP then ran DD-RSH-CAM on six of the defect's structures and on the perfect cell, with the atoms held. Those are the states that were stable in r²SCAN or might become so, and the hybrid hasn't tested any other charge. The valence-band top is the perfect cell's highest level, moved by r²SCAN's step from its k-point to the true top, and the gap of 5.0 eV is DD-RSH-CAM's by our DFT code. DD-RSH-CAM's share of exact exchange falls from 100% at short range to 30% at long range, which is the inverse of the crystal's electronic permittivity, and is half way between at 0.4 Å.", "As the Fermi level rises through the gap, the defect's charge goes from +1 to 0, then −1. (+1/0) lies 4.07 eV above the valence-band top and 0.94 eV below the conduction-band bottom. (0/−1) lies 4.43 eV above the valence-band top and 0.57 eV below the conduction-band bottom.", "Counting from the valence-band top, the study from r²SCAN's energies, in HSE06's gap of 3.7 eV, has (+1/0) at 2.62 eV. That puts (+1/0) 1.12 eV below HSE06's conduction-band bottom. That study's energy at a charge of 0 isn't plain r²SCAN's, whose self-interaction tends to spread a carrier. The trapped electron's energy is taken from its orbital, as calculated in the same structure without that carrier. Not all of that study's levels are settled.", "At a charge of +1, its nearest B (at first 1.33 Å away) moves about 0.25 Å inwards. At a charge of 0, with one unpaired electron and 58% of the atoms' spin on one N, one B and one Sr, its nearest B (at first 1.33 Å away) moves about 0.05 Å outwards. At a charge of −1, with two unpaired electrons and 46% of the atoms' spin on one B and one N, its nearest B (at first 1.33 Å away) moves about 0.05 Å outwards.", "At a charge of +1, DD-RSH-CAM leaves a force of 0.7 eV/Å, net of any in the perfect cell, on an atom, so that state might gain up to some tenths of an eV by relaxing. With self-interaction taken out, the study in r²SCAN traps an electron 1.12 eV from the conduction-band bottom, at a charge of 0. Methods can differ by half an eV or more on such a carrier, even on one structure.", "No starting structure put a second electron into the first one's distortion, so a state with two may lie lower than any here, which would deepen its level or add one."]}, "run_times": {"this_property": ["Our DFT code, r²SCAN DFPT permittivity and Born charges with their ground state (24 atoms, 24 k-points, further k-points of its own for the field's response): 21 s on 16 vCPUs (AMD EPYC).", "Our DFT code, RPA@r²SCAN dielectric matrix at one q-point with its ground state (24 atoms, 2 k-points, 1,640 empty bands, 150 eV screening cutoff): 60 s on 16 vCPUs (AMD EPYC).", "Our DFT code, DD-RSH-CAM single point (24 atoms, 12 k-points): 61 s on 16 vCPUs (AMD EPYC).", "Our DFT code, r²SCAN single point (24 atoms, 24 k-points): 14 s on 4 vCPUs (AMD EPYC).", "Our DFT code, HSE06 single point (24 atoms, 12 k-points): 58 s on 16 vCPUs (AMD EPYC).", "Our DFT code, r²SCAN single point with band energies (24 atoms, 48 k-points, bands at 4 k-points): 24 s on 4 vCPUs (AMD EPYC).", "Our DFT code, r²SCAN DFPT Γ-point phonons, permittivity and Born charges with their ground state (24 atoms, 24 k-points, further k-points of its own for the field's response): 51 s on 16 vCPUs (AMD EPYC).", "pydefect, finite-size charge corrections, 22 runs: 2 to 5 s each on 4 vCPUs, summing to 56 s.", "Its runs, timed or not, include those on the perfect crystal, and the semilocal search for the defect's structures."]}}